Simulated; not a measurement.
{"formula": "SrCdGa4O8", "space_group": "Imm2", "property": "refractive index and optical absorption", "method": {"name": "r²SCAN by independent particles, moved to HSE06's gap, without excitons, local fields, phonons or spin–orbit coupling", "program": "dft", "known_error": "In our tests on 54 crystals with direct gaps over 1.2 eV, it missed the refractive index measured below the gap by 3% on average, while Abbe numbers were about a quarter too high, and absorption near the edge was often only half the measured."}, "notes": ["The onsets share the error of HSE06's gap. In our tests on 31 oxides and halides of Zn, Cd, Ga, In, Ge, Sn or Sb, HSE06's gap was nearly always narrower than the measured one, by 0.55 eV on average.", "The remaining notes are on the crystal's structure and ground state.", "The gap in r²SCAN is typically 20 to 30% too narrow, by our tests."], "structure": {"cell": {"a": 8.002, "b": 9.074, "c": 5.111}, "sites": [["Sr", "2a", 0, 0, 0], ["Cd", "2b", 0, 0.5, 0.4366], ["Ga", "8e", 0.2131, 0.3343, 0.9628], ["O", "4c", 0.18, 0, 0.5808], ["O", "4d", 0, 0.3269, 0.0965], ["O", "8e", 0.2093, 0.3407, 0.6018]], "relaxed_in": "r²SCAN", "starting_structure": "a calculated one, made by putting other elements into a structure from the Materials Project or the Crystallography Open Database and relaxing it with the learned potential PET-OMat"}, "values": {"refractive_index_at_long_wavelengths": 1.82, "electronic_permittivity": 3.31, "refractive_index_at_589_nm": 1.85, "refractive_index_at_589_nm_by_polarisation": {"along a": 1.84, "along b": 1.87, "along c": 1.86}, "birefringence_at_long_wavelengths": 0.032, "birefringence_at_589_nm": 0.032, "abbe_number": 33, "onset_of_direct_absorption_at_1_per_μm_eV": 4.09, "onset_above_band_gap_eV": 0.14, "onset_of_direct_absorption_at_10_per_μm_eV": 4.71, "direct_absorption_at_589_nm_per_μm": 0, "efficiency_of_an_ideal_solar_cell_0.5_μm_thick_by_direct_absorption_percent": 0.0}, "ground_state": {"method": "r²SCAN", "program": "dft", "energy_above_hull_meV_per_atom": 36, "magnetic_order": "none"}, "notes_on_the_results": {"notes": ["Every transition is moved up by 1.07 eV, which makes the least direct gap 4.04 eV, as in HSE06. The band gap in HSE06 is 3.95 eV, and without phonons nothing is absorbed between the two.", "The transition across r²SCAN's least direct gap, at Γ, is allowed: its Kane energy 2|p|²/m is 2.01 eV, as a mean over polarisations (6.0 along a, 0.00 along b and 0.00 along c). Another strong transition lies only 0.15 eV higher, and isn't counted.", "Some polarisation reaches 1 per μm at 4.04 eV, and at 4.32 eV all of them do, a spread of 0.28 eV. By axis, it is first reached at 4.04 eV along a, 4.32 eV along b and 4.18 eV along c.", "Up to 11 eV, the mean ε₂, smoothed by 0.1 eV, has a peak of 3.0 at 10.5 eV."]}, "run_times": {"this_property": ["HSE06 single point with band energies (14 atoms, 45 k-points, bands at 8 k-points): 27 s on 16 vCPUs (AMD EPYC).", "r²SCAN single point with independent-particle optics (14 atoms, 96 k-points, 48-point k-mesh for the optics, 111 bands, k·p interpolation between the k-points): 57 s on 4 vCPUs (Intel Xeon).", "r²SCAN single point with independent-particle optics (14 atoms, 96 k-points, 1 k-point for the optics, 28 empty bands): 32 s on 4 vCPUs (Intel Xeon).", "Together these used 13 vCPU-minutes."]}}